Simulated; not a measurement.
{"formula": "CaAg2Zn", "space_group": "Cmcm", "property": "electric field gradients and quadrupole couplings", "method": {"name": "r²SCAN", "program": "dft", "known_error": "In our tests on 74 crystals, 83 quadrupole couplings of various elements lay typically 10% from the measured ones, and within 25% four times in five, though small ones can be far off."}, "notes": ["The gradients are for atoms at rest. Vzz is the tensor's principal value of largest size. A coupling is the size of eQVzz/h, for the isotope's tabulated quadrupole moment Q (Stone, IAEA, INDC(NDS)-0833, 2021). A site's number counts its element's sites in the structure's order."], "caution": "Some of these results are doubtful; see the notes after them.", "values": {"sites": {"Ca": {"Vzz_1e21_V_per_m2": -0.88, "asymmetry": 0.55, "isotope": "43Ca", "quadrupole_coupling_size_MHz": 0.864, "highest_NQR_line_MHz": 0.179}, "Ag1": {"Vzz_1e21_V_per_m2": 8.8, "asymmetry": 0.53}, "Ag2": {"Vzz_1e21_V_per_m2": -2.62, "asymmetry": 0.35}, "Zn": {"Vzz_1e21_V_per_m2": 2.79, "asymmetry": 0.69, "Vzz_axis": "along a", "isotope": "67Zn", "quadrupole_coupling_size_MHz": 8.23, "highest_NQR_line_MHz": 2.29}}}, "structure": {"cell": {"a": 3.922, "b": 19.609, "c": 4.465}, "sites": [["Ca", "4c", 0, 0.1018, 0.25], ["Ag", "4c", 0, 0.461, 0.25], ["Ag", "4c", 0, 0.742, 0.25], ["Zn", "4c", 0, 0.3308, 0.25]], "relaxed_in": "r²SCAN", "starting_structure": "a calculated one from the Alexandria database"}, "ground_state": {"method": "r²SCAN", "program": "dft", "energy_above_hull_meV_per_atom": 43, "magnetic_order": "none"}, "notes_on_the_results": {"notes": ["At Ca, Ag1 and Ag2, a coarser mesh of k-points may change the gradient by up to a quarter, or by 0.04 × 10²¹ V/m² where it is small.", "The remaining notes are on the crystal's structure and ground state.", "Another structure of this formula, one built by analogy with a form of CaAg₂Al, in space group Pnma, lies 42 meV per atom below the crystal."]}, "run_times": {"this_property": ["r²SCAN single point with electric field gradients, 2 runs (8 atoms): 13 s (2,340 k-points) and 15 s (1,120 k-points) on 16 vCPUs."]}}